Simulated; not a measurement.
{"formula": "SrMnGe", "space_group": "P4/nmm", "property": "altermagnetism and spin splitting", "method": {"name": "r²SCAN", "program": "dft", "known_error": "Its classing of a given order agreed with a second analysis for all 137 antiferromagnets in our tests, so it is as sure as the calculated order and structure."}, "notes": ["In the calculated order, spins are opposed in all of the Mn–Mn pairs at 3.11 Å and in none at 4.40 Å. The real crystal's pattern can be another.", "The remaining notes are on the crystal's structure and ground state.", "r²SCAN can choose the wrong magnetic order, or give one to a crystal that really has none."], "caution": "The crystal's structure or ground state is in some doubt; see the notes after the results.", "values": {"is_altermagnet": false, "largest_spin_moment_within_a_sphere_μB": 4.03}, "measured": ["Measured: ordered moment 3.29 μB (for Mn, at a low temperature, by neutron diffraction)."], "structure": {"origin_choice": 2, "cell": {"a": 4.398, "c": 7.476}, "sites": [["Sr", "2c", 0.25, 0.25, 0.3294], ["Mn", "2a", 0.75, 0.25, 0], ["Ge", "2c", 0.25, 0.25, 0.7983]], "relaxed_in": "r²SCAN", "starting_structure": "a calculated one from the Materials Project"}, "ground_state": {"method": "r²SCAN", "program": "dft", "energy_above_hull_meV_per_atom": 0, "magnetic_order": "antiferromagnetic"}, "notes_on_the_results": {"notes": ["It isn't an altermagnet, since a translation takes one spin's atoms to the other's, which makes the two spins' bands the same at every k-point. None of the orders that were searched is one.", "The remaining notes are on the crystal's structure and ground state.", "Calculated moments can open a gap as narrow as this crystal's in one that is really a metal, as r²SCAN's do in TaSe₂, though a real gap may also be wider."]}}